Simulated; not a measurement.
{"formula": "TmBi2O4Br", "space_group": "P4/mmm", "property": "Seebeck coefficient against doping and temperature", "of": {"carriers": "electrons"}, "method": {"name": "Boltzmann equation at a constant relaxation time, on r²SCAN's bands with spin–orbit coupling", "program": "VASP 6.6.1 and BoltzTraP2 26.3.1", "known_error": "In our only tests with gaps over 1 eV in r²SCAN, on three oxides and TiCoSb, whose gaps reach 2.2 eV, it fell short of all 14 measured coefficients, typically by a third."}, "notes": ["The bands are VASP's, with its own PAW files, since our DFT code can't give spin–orbit coupling with the PAW files that we made to hold 4f in the core. So their gap without the coupling can differ from the ground state's.", "BoltzTraP2 interpolated the bands from 194 k-points that symmetry leaves distinct, and misses further points near the edges by about 1 meV.", "Each mass is that of one parabolic band with as many electrons and the same conductivity or Seebeck coefficient.", "The values without an axis are for grains of all orientations side by side.", "While one sign of carrier conducts, the coefficient depends on how the relaxation time changes with energy, and not on its length. The second set of values has scattering in proportion to the density of states, which in doped crystals missed measurements by more, nearly always falling short, and sometimes had the wrong sign.", "The highest power factor is sought among the dopings of 10¹⁷ to 10²¹ per cm³ that give the coefficient the carriers' own sign, and leave the Fermi level within 0.5 eV of the gap.", "Doping only moves the Fermi level in the static crystal's bands, which is crude at 10²¹ per cm³. Phonon drag and polarons are left out, and whether the crystal can be so doped or so heated isn't calculated.", "The remaining notes are on the crystal's structure and ground state.", "Tm is calculated as trivalent, with its 4f electrons held in the core, so their moment and levels are left out. Its PAW file is pslibrary's, regenerated with an added f projector that was set by agreement with VASP.", "Tm's empty 4f level may really lie below the conduction band, and narrow the gap.", "The gap in r²SCAN is typically 20 to 30% too narrow, by our tests.", "With spin–orbit coupling a gap in r²SCAN is usually too narrow, so it needn't be nearer the real one than the gap without.", "The ground state's values with spin–orbit coupling are our DFT code's without it, plus the changes that VASP finds in r²SCAN, since our DFT code can't add it with our PAW files that hold 4f electrons in the core."], "caution": "Some of these results are doubtful; see the notes after them.", "structure": {"cell": {"a": 3.848, "c": 9.235}, "sites": [["Tm", "1a", 0, 0, 0], ["Bi", "2h", 0.5, 0.5, 0.2661], ["O", "4i", 0, 0.5, 0.1452], ["Br", "1b", 0, 0, 0.5]], "relaxed_in": "r²SCAN", "starting_structure": "a measured one from the Crystallography Open Database"}, "values": {"net_doping_per_cm3": [1e+18, 1e+19, 1e+20, 1e+21], "seebeck_coefficient_microvolt_per_K": {"300 K": [-339, -157, -44, null], "600 K": [-430, -238, -85, null], "900 K": [-485, -290, -120, null]}, "seebeck_coefficient_with_scattering_by_density_of_states_microvolt_per_K": {"300 K": [-288, -116, -21, null], "600 K": [-377, -188, -45, null], "900 K": [-428, -235, -70, null]}, "seebeck_coefficient_by_axis_microvolt_per_K": {"a": {"300 K": [-340, -157, -45, null], "600 K": [-431, -239, -87, null], "900 K": [-488, -293, -124, null]}, "c": {"300 K": [-338, -155, -41, null], "600 K": [-426, -234, -77, null], "900 K": [-476, -280, -104, null]}}, "conductivity_over_relaxation_time_1e18_per_ohm_m_s": {"300 K": [0.095, 0.93, 8.2, null], "600 K": [0.09, 0.89, 7.9, null], "900 K": [0.085, 0.84, 7.6, null]}, "conductivity_over_relaxation_time_by_axis_1e18_per_ohm_m_s": {"a": {"300 K": [0.11, 1.1, 9.9, null], "600 K": [0.11, 1.1, 9.7, null], "900 K": [0.1, 1.0, 9.4, null]}, "c": {"300 K": [0.058, 0.56, 4.7, null], "600 K": [0.054, 0.53, 4.5, null], "900 K": [0.049, 0.48, 4.1, null]}}, "undoped_seebeck_coefficient_microvolt_per_K": {"900 K": -544}, "undoped_seebeck_coefficient_with_scattering_by_density_of_states_microvolt_per_K": {"900 K": -933}, "undoped_seebeck_coefficient_by_axis_microvolt_per_K": {"a": {"900 K": -660}, "c": {"900 K": -181}}, "undoped_conductivity_over_relaxation_time_1e18_per_ohm_m_s": {"900 K": 0.00022}, "undoped_conductivity_over_relaxation_time_by_axis_1e18_per_ohm_m_s": {"a": {"900 K": 0.00025}, "c": {"900 K": 0.00016}}, "undoped_carriers_of_each_sign_per_cm3": {"900 K": 2100000000000000.0}, "fermi_level_above_the_conduction_band_bottom_eV": {"300 K": [-0.03, 0.04, 0.24, null], "600 K": [-0.13, 0.0, 0.23, null], "900 K": [-0.24, -0.06, 0.21, null]}, "conductivity_mass_in_electron_masses": {"300 K": [0.3, 0.3, 0.35, null], "600 K": [0.31, 0.32, 0.35, null], "900 K": [0.33, 0.34, 0.37, null]}, "seebeck_mass_in_electron_masses": {"300 K": [0.3, 0.3, 0.32, null], "600 K": [0.31, 0.31, 0.32, null], "900 K": [0.31, 0.31, 0.33, null]}, "highest_power_factor_over_relaxation_time_1e10_W_per_m_K2_s": {"300 K": 2.3, "600 K": 6.4, "900 K": 11}, "doping_at_that_power_factor_per_cm3": {"300 K": 1e+19, "600 K": 4e+19, "900 K": 7e+19}, "seebeck_coefficient_at_that_power_factor_microvolt_per_K": {"300 K": -131, "600 K": -137, "900 K": -142}, "gap_of_these_bands_eV": 1.68}, "ground_state": {"method": "r²SCAN", "program": "our DFT code", "energy_above_hull_meV_per_atom": 0, "magnetic_order_without_4f_moments": "none"}, "notes_on_the_results": {"notes": ["The bands have a gap of 1.68 eV, against a gap of 1.87 eV without spin–orbit coupling. The 4f electrons of Tm are held in the core. That leaves out their moments, which would scatter the carriers, and their levels, which may lie in the gap and trap them.", "Within 0.3 eV of their bottom, the conduction bands have minima at Γ (one valley).", "The undoped values hang on the gap, and the coefficient above all on the assumption that electrons and holes have the same relaxation time. At 900 K they hold only for a perfect crystal, since a real one's defects can outnumber so few carriers. At 900 K the coefficient can be tens of μV/K off, since the sums count no state over 18 kT from the Fermi level. At 300 and 600 K the gap is too wide for the sums to give them.", "A null Seebeck coefficient at one doping is where the Fermi level would lie over 0.5 eV beyond the gap, which wasn't calculated.", "The remaining notes are on the crystal's structure and ground state.", "The ground state's band edges weren't searched for again with spin–orbit coupling, so its gap with that may be too wide."]}, "run_times": {"this_property": ["VASP, r²SCAN single point, 2 runs (8 atoms): 40 s (32 k-points, light settings) and 89 s (144 k-points) on 4 vCPUs (AMD EPYC).", "VASP, r²SCAN single point with band energies (8 atoms, 72 k-points, bands at 77 k-points): 3.4 min on 4 vCPUs (AMD EPYC).", "VASP, r²SCAN+SOC single point with band energies, 3 runs (8 atoms, 72 k-points): from 6.1 min (bands at 40 k-points) to 13 min (bands at 150 k-points) on 16 vCPUs (AMD EPYC), summing to 27 min.", "BoltzTraP2, band interpolation and Boltzmann transport (8 atoms, 7 bands, 194 irreducible k-points): 5 s on 4 vCPUs (AMD EPYC).", "BoltzTraP2, band interpolation and search for valleys (8 atoms, 7 bands, 194 irreducible k-points): 3 s on 4 vCPUs (AMD EPYC).", "Together these used 7.5 vCPU-hours."]}}